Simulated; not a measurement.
{"formula": "CsAlGeO4", "space_group": "Imm2", "property": "relaxed structure and formation energy", "method": {"name": "r²SCAN", "program": "dft", "known_error": "On oxides and halides in our tests, it missed measured formation enthalpies by 0.07 eV per atom and volumes by 1% on average. Its competing phases and elements may have used any of our builds. Put on one zero, their energies agreed within 0.13 meV per atom in nine of ten, but about one magnetic run in fifty ended in another state."}, "notes": ["A learned potential took the relaxation's first steps, and DFT finished it. No distortion of lower symmetry was looked for, except any that an order of spins or orbitals brings, so the crystal may be unstable against one.", "The hull is built from a list of measured and predicted phases of these elements, in the same method. Most of those were relaxed by a learned potential and then loosely by DFT, which in a few left the potential's cell as it was.", "A label such as Cs1 counts that element's sites, in the structure's order.", "The formation energy is relative to bcc Cs, fcc Al, diamond Ge and O₂ molecules.", "The gap in r²SCAN is typically 20 to 30% too narrow, by our tests."], "values": {"formation_energy_eV_per_atom": -2.458, "energy_above_hull_meV_per_atom": 21, "cohesive_energy_eV_per_atom": 5.25, "band_gap_eV": 4.56, "gap_is_direct": false, "least_direct_gap_eV": 4.58, "density_g_per_cm3": 4.08, "volume_Å3_per_atom": 17.25, "magnetic_order": "none", "dimensions_of_bonding": 3, "is_polar": true, "nearest_neighbours_Å": {"Al–O": 1.72, "Ge–O": 1.72, "Cs–O": 3.14}, "neighbours": {"Cs1": "15 O at 3.18 to 3.98 Å and 6 Ge (2 at 3.85 and 4 at 3.92 Å)", "Cs2": "7 O (4 at 3.14, 1 at 3.22 and 2 at 3.38 Å) [4 more O at 3.83 Å]", "Al": "4 O (1 at 1.72, 1 at 1.75 and 2 at 1.77 Å) [AlO₄ tetrahedron, angles 103 to 115°]", "Ge": "4 O (1 at 1.72, 2 at 1.74 and 1 at 1.75 Å) [GeO₄ tetrahedron]", "O1": "2 Al at 1.72 Å (168° apart) and 3 Cs (2 at 3.38 and 1 at 3.92 Å)", "O2": "2 Ge at 1.75 Å (152° apart) and 3 Cs (1 at 3.22 and 2 at 3.81 Å)", "O3 and O4": "1 Ge at 1.72 to 1.74 Å, 1 Al at 1.75 to 1.77 Å (Ge–O–Al 134 to 158°) and 2 Cs at 3.14 to 3.41 Å"}, "shortest_distances_of_other_pairs_Å": {"Al–Ge": 3.23, "Ge–Ge": 3.39, "Al–Al": 3.42, "Cs–Al": 3.88}, "lowest_mixture_of_other_formulas": [{"formula": "Cs3AlGe2O7", "space_group": "C2/c", "share_of_atoms": 0.464, "formation_energy_eV_per_atom": -2.23, "structure_is_from": "the Materials Project"}, {"formula": "CsAlGe2O6", "space_group": "I4_1/acd", "share_of_atoms": 0.357, "formation_energy_eV_per_atom": -2.278, "structure_is_by_analogy": true}, {"formula": "Al2O3", "space_group": "R-3c", "share_of_atoms": 0.179, "formation_energy_eV_per_atom": -3.308, "structure_is_from": "the Materials Project"}], "energy_above_that_mixture_meV_per_atom": -18}, "structure": {"cell": {"a": 5.62, "b": 8.86, "c": 9.699}, "sites": [["Cs", "2a", 0, 0, 0], ["Cs", "2b", 0, 0.5, 0.0973], ["Al", "4d", 0, 0.193, 0.3859], ["Ge", "4d", 0, 0.3089, 0.7212], ["O", "2a", 0, 0, 0.4043], ["O", "2b", 0, 0.5, 0.7653], ["O", "4d", 0, 0.2877, 0.5447], ["O", "8e", 0.2472, 0.2687, 0.2959]], "relaxed_in": "r²SCAN", "before_relaxation": {"source": "a calculated one, made by putting other elements into a structure from the Materials Project or the Crystallography Open Database and relaxing it with the learned potential PET-OMat", "space_group": "Imm2", "cell": {"a": 5.68, "b": 9.036, "c": 9.774}, "sites": [["Cs", "2a", 0, 0, 0], ["Cs", "2b", 0, 0.5, 0.1056], ["Al", "4d", 0, 0.1906, 0.3911], ["Ge", "4d", 0, 0.3107, 0.7251], ["O", "2a", 0, 0, 0.4126], ["O", "2b", 0, 0.5, 0.771], ["O", "4d", 0, 0.2889, 0.548], ["O", "8e", 0.2463, 0.2664, 0.3002]]}}, "notes_on_the_results": {"notes": ["Through its 4 O, Al shares corners with 1 Al (Al–O–Al 168°) and 3 Ge. Through its 4 O, Ge shares corners with 3 Al and 1 Ge (Ge–O–Ge 152°). That count leaves out Cs.", "The crystal lies 21 meV per atom above another structure of this formula, one built by analogy with a form of CsAlSiO₄, in space group Pna2_1. That structure has a formation energy of −2.479 eV per atom and 17.3 Å³ per atom, and is listed with 28 atoms in its primitive cell. On its own mesh of k-points, that structure's gap is 4.7 eV in r²SCAN.", "No moments survive from a start with parallel spins.", "The band gap is indirect, from a point near k = (0, 0.75, 0) to Γ. The least direct gap lies at Γ. Here k is in the reciprocal axes of the conventional cell."]}, "run_times": {"relaxation_and_ground_state": ["The learned potential PET-MAD, first guess at the structure, which DFT may not use (14 atoms): 15 s on 4 vCPUs (Intel Xeon).", "r²SCAN single point, 2 runs (14 atoms): 17 s (45 k-points, spin-polarised) and 22 s (192 k-points) on 4 vCPUs (AMD EPYC).", "r²SCAN relaxation (14 atoms, 45 k-points, 5 steps): 18 s on 4 vCPUs (Intel Xeon).", "r²SCAN single point with band energies, 2 runs (14 atoms, 45 k-points): 10 s (bands at 17 k-points) and 16 s (bands at 51 k-points) on 4 vCPUs (AMD EPYC).", "Together these used 6.5 vCPU-minutes."]}}